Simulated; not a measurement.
{"formula": "CrFeGe", "space_group": "P-3m1", "property": "magnetocrystalline anisotropy and orbital moments", "method": {"name": "r²SCAN with spin–orbit coupling, in the projected form, by second variation, summed by tetrahedra", "program": "dft", "known_error": "On 20 ferromagnetic metals in our tests, given their measured structures and orders, it had the measured easy direction for 16 and the anisotropy constant within a factor of two for 10, but another order can reverse its sign. r²SCAN has no unique form for spins that can tilt. On 60 random magnets with small cells, in the DFT code but with smearing, older PAW data and coarser k-meshes, the spin–orbit part in its multicollinear form, which we trust less, differed from the projected form's by a median of 21%, and had the other sign for 6. In the projected form, second variation came within 10% of self-consistent runs for 56 of the 58 of those that had both."}, "notes": ["These values belong to the calculated collinear order, which may well not be the real one, and another order would have others.", "The anisotropy field is 2K/M, the magnetic hardness is √(K/μ₀M²), and the bound on the energy product is for a coercivity as large as that field.", "The anisotropy is for 0 K, and includes the dipolar energy. We haven't tested the orbital moments against measurements.", "The remaining notes are on the crystal's structure and ground state.", "r²SCAN puts the magnetic metals Cr, Fe and Co too low in energy beside many of their compounds, so one that has been made can seem unstable, most of all where that element is among its competing phases.", "r²SCAN can give a metal moments that are too large, or that the real one lacks, and can choose the wrong order.", "r²SCAN's large moments on Cr made several metals' volumes over 5% too large in our tests."], "values": {"anisotropy_constant_MJ_per_m3": 0.82, "anisotropy_energy_meV_per_magnetic_atom": 0.099, "easy_axis": "c", "direction_is_clear_of_the_k_point_error": true, "anisotropy_field_T": 6.8, "magnetic_hardness_parameter": 3.35, "bound_on_the_energy_product_kJ_per_m3": 18, "spin_magnetisation_T": 0.3, "orbital_moments_μB": {"spins along c": {"Cr1": -0.004, "Cr2": -0.004, "Fe": 0.026}, "spins along a": {"Cr1": -0.008, "Cr2": -0.007, "Fe": 0.037}}}, "structure": {"cell": {"a": 4.147, "c": 5.168}, "sites": [["Cr", "1a", 0, 0, 0], ["Cr", "1b", 0, 0, 0.5], ["Fe", "2d", "1/3", "2/3", 0.21], ["Ge", "2d", "1/3", "2/3", 0.7394]], "relaxed_in": "r²SCAN", "starting_structure": "a calculated one from the Alexandria database"}, "ground_state": {"method": "r²SCAN", "program": "dft", "energy_above_hull_meV_per_atom": 62, "magnetic_order": "ferrimagnetic"}, "notes_on_the_results": {"notes": ["In the calculated order, spins are opposed in all of the Cr1–Cr2 pairs at 2.58 Å and in none of the Cr1–Fe pairs at 2.63 Å. An element's sites are numbered as they come in the structure. The real crystal's pattern can be another.", "Spin–orbit coupling is added to the collinear state by second variation. In r²SCAN the spin moments within atomic spheres are Cr1 2.51, Cr2 −3.22, Fe 1.47 μB. The magnetic atoms are taken to be those of Cr1, Cr2 and Fe.", "The easy axis is c. Spins at right angles to it, along a, cost 0.099 meV per magnetic atom more, so K = 0.82 MJ/m³, to within about 0.02 from the k-points and how they are summed.", "In meV per magnetic atom, the energy along a less that along c is made of +0.157 from spin–orbit coupling in second variation with smearing, −0.002 from removing the smearing and −0.056 from the dipolar fields between the atoms (without a sample's shape). Half the change in each element's spin–orbit energy is Cr +0.010, Fe +0.153, Ge −0.008. That splits what two elements cause together equally between them, and would add up to the first part if second order were exact.", "Orbital moments are means over a site's atoms, projected on orthogonalised (Löwdin) atomic orbitals, in second variation, and positive where parallel to the atom's spin.", "The dipolar part is summed over the spin density of the run without spin–orbit coupling. It leaves out each atom's field on itself, taking an atom to be all the points that lie nearest to it. With touching spheres as the atoms, it would be −0.057 meV per magnetic atom, in place of −0.056.", "In its projected form, r²SCAN sees the spin density only along the direction that is being tested, so a tilt of the spins away from that direction has no exchange field.", "The finest k-mesh has 3,888 points. The directions' energies are summed on it by tetrahedra, which have no smearing but converge more slowly with the k-mesh. The density, the spin and orbital moments and the elements' shares have a Gaussian smearing of 0.1 eV. The PAW data and the cutoff, of 561 eV, are the defaults of the DFT code."]}, "run_times": {"this_property": ["r²SCAN single point (6 atoms, 486 k-points, spin-polarised): 42 s on 4 vCPUs (Intel Xeon).", "NumPy and SciPy, dipolar sum over the spin density: 7 s on 4 vCPUs (Intel Xeon).", "r²SCAN single point with force-theorem magnetic anisotropy, continued from the converged state (6 atoms, 486 k-points, 3,888-point k-mesh for the non-self-consistent bands, spin-polarised): 5.6 min on 4 vCPUs (Intel Xeon).", "Together these used 26 vCPU-minutes."]}}